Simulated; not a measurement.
{"formula": "CdZnF4", "space_group": "I4_1/a", "property": "effective masses", "method": {"name": "r²SCAN without spin–orbit coupling or phonons, as the bare bands' conductivity masses, averaged over each edge's carriers at 300 K", "program": "The DFT code and BoltzTraP2 26.3.1", "known_error": "We have no test on bands as narrow as its holes', whose masses depend strongly on the functional, and whose real carriers often hop as small polarons, while in our tests the electrons' masses of 12 semiconductors were 8% off HSE06's."}, "notes": ["A carrier's mass is the harmonic mean over directions.", "The distance to the next band is the least at one k-point, among the states within 0.1 eV of the edge.", "Coordinates of k are in the reciprocal axes of the conventional cell.", "The remaining notes are on the crystal's structure and ground state.", "The gap of a halide in r²SCAN is typically 25 to 35% too narrow, by our tests."], "values": {"electron_mass_mₑ": 0.43, "electron_density_of_states_mass_mₑ": 0.43, "effective_density_of_conduction_states_at_300_K_per_cm3": 7e+18, "conduction_bottom_at": "Γ", "distance_to_the_next_conduction_band_eV": 4.61, "hole_mass_mₑ": 8.0, "hole_masses_by_direction_mₑ": {"in the ab plane": 6.8, "along c": 12}, "hole_density_of_states_mass_mₑ": 16, "effective_density_of_valence_states_at_300_K_per_cm3": 1.6e+21, "valence_top_at": "near k = (0.36, 0.02, 0)", "distance_to_the_next_valence_band_eV": 0.0}, "structure": {"origin_choice": 2, "cell": {"a": 5.221, "c": 10.872}, "sites": [["Cd", "4a", 0, 0.25, 0.125], ["Zn", "4b", 0, 0.25, 0.625], ["F", "16f", 0.1871, 0.0066, 0.2838]], "relaxed_in": "r²SCAN", "starting_structure": "a calculated one, made by putting other elements into a structure from the Materials Project or the Crystallography Open Database and relaxing it with the learned potential PET-OMat"}, "ground_state": {"method": "r²SCAN", "program": "dft", "energy_above_hull_meV_per_atom": 22, "magnetic_order": "none"}, "run_times": {"this_property": ["r²SCAN single point with band energies, 3 runs (12 atoms, 75 k-points): from 6 s (bands at 1 k-point) to 13 s (bands at 75 k-points) on 4 vCPUs (Intel Xeon), summing to 31 s.", "r²SCAN single point with band energies, 3 runs (12 atoms, 75 k-points): from 12 s (bands at 299 k-points) to 18 s (bands at 320 k-points) on 16 vCPUs, summing to 48 s.", "BoltzTraP2, band interpolation and Boltzmann transport (12 atoms, 8 bands, 401 irreducible k-points): 7 s on 4 vCPUs (AMD EPYC).", "Together these used 15 vCPU-minutes."]}}